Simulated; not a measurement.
{"formula": "K7TaAs4", "space_group": "Pmn2_1", "property": "electronic permittivity and Born charges", "method": {"name": "HSE06 perturbation theory, with the ions held, on the structure from r²SCAN+rVV10", "program": "dft", "known_error": "In our tests of HSE06 on 19 crystals without moments, the electronic permittivity was typically 2% from the measured one, and at worst 35% too low."}, "notes": ["The indices and the reflectance, at normal incidence, hold well below the gap and above the vibrations, and the polarisability is by Clausius and Mossotti's relation. A single permittivity is a mean over directions, and the single index and the reflectance follow from the mean electronic permittivity. The principal indices are listed lowest first, and the birefringence is their spread.", "Tensors have x along a and y in the plane of a and b, and a Born tensor is that of the atom at its site's listed position, with a row for each direction of the field. An element's sites are numbered in the structure's order.", "The structure's stability wasn't tested in HSE06.", "The values leave out spin–orbit coupling.", "The remaining notes are on the crystal's structure and ground state.", "The gap in r²SCAN+rVV10 is typically 20 to 30% too narrow, by our tests."], "caution": "Some of these results are doubtful; see the notes after them.", "values": {"electronic_permittivity": 5.17, "refractive_index": 2.27, "principal_refractive_indices": [2.261, 2.267, 2.294], "birefringence": 0.033, "reflectance_below_the_gap": 0.151, "electronic_polarisability_Å3_per_formula_unit": 52.6, "electronic_permittivity_tensor": [[5.26, 0, 0], [0, 5.14, 0], [0, 0, 5.11]], "born_charges_e": [{"site": "K1", "mean": 1.22, "tensor": [[1.13, 0, 0], [0, 1.66, 0.17], [0, 0.21, 0.88]]}, {"site": "K2", "mean": 1.02, "tensor": [[1.18, 0, 0], [0, 0.84, -0.1], [0, -0.29, 1.03]]}, {"site": "K3", "mean": 1.17, "tensor": [[1.01, 0, 0], [0, 1.17, -0.15], [0, 0.08, 1.33]]}, {"site": "K4", "mean": 0.98, "tensor": [[1.09, -0.33, -0.18], [-0.43, 0.71, 0.15], [-0.09, 0.06, 1.15]]}, {"site": "K5", "mean": 1.01, "tensor": [[0.94, 0.15, -0.18], [-0.1, 1.15, -0.04], [-0.28, -0.13, 0.94]]}, {"site": "Ta", "mean": 2.14, "tensor": [[2.51, 0, 0], [0, 2.12, -0.13], [0, 0, 1.8]]}, {"site": "As1", "mean": -2.31, "tensor": [[-1.45, 0, 0], [0, -3.87, -0.65], [0, -0.77, -1.62]]}, {"site": "As2", "mean": -2.27, "tensor": [[-1.35, 0, 0], [0, -1.26, 0.01], [0, -0.2, -4.2]]}, {"site": "As3", "mean": -2.47, "tensor": [[-3.54, -1.26, 0.8], [-0.95, -2.18, 0.42], [0.78, 0.42, -1.7]]}]}, "structure": {"cell": {"a": 10.118, "b": 9.11, "c": 8.223}, "sites": [["K", "2a", 0, 0.0415, 0], ["K", "2a", 0, 0.3426, 0.2046], ["K", "2a", 0, 0.9104, 0.4722], ["K", "4b", 0.2088, 0.5351, 0.4918], ["K", "4b", 0.2145, 0.167, 0.6618], ["Ta", "2a", 0, 0.6782, 0.8678], ["As", "2a", 0, 0.4136, 0.7888], ["As", "2a", 0, 0.6857, 0.1687], ["As", "4b", 0.2051, 0.8107, 0.7717]], "relaxed_in": "r²SCAN+rVV10", "starting_structure": "a measured one from the Crystallography Open Database"}, "ground_state": {"method": "r²SCAN+rVV10", "program": "dft", "energy_above_hull_meV_per_atom": 0, "magnetic_order": "none"}, "notes_on_the_results": {"notes": ["Those differ slightly, which adds to the error of any difference between the runs, and can by itself fail a check.", "The field's k-mesh was a little too coarse. So HSE06's response is corrected by two thirds of the change that r²SCAN shows from that mesh to a converged one, since HSE06's electronic permittivity changed by about that share in our tests. Uncorrected, the mean electronic permittivity is 5.10."]}, "run_times": {"this_property": ["HSE06 single point (24 atoms, 8 k-points): 56 s on 16 vCPUs (Intel Xeon).", "HSE06 DFPT permittivity and Born charges with their ground state (24 atoms, 8 k-points): 31 min on 32 vCPUs (Intel Xeon).", "r²SCAN DFPT permittivity and Born charges with their ground state (24 atoms, 8 k-points): 4.4 min on 16 vCPUs (Intel Xeon).", "r²SCAN DFPT permittivity and Born charges with their ground state (24 atoms, 24 k-points, further k-points of its own for the field's response): 69 s on 16 vCPUs (Intel Xeon).", "Together these used 18 vCPU-hours."]}}